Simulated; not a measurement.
{"formula": "ZrGeO4", "space_group": "I4_1/a", "property": "the elastic constants, and the bulk, shear and Young's moduli", "method": {"name": "small strains, starting from the crystal as relaxed in LDA", "program": "our DFT code", "run_in": "LDA", "as_run": ["Our DFT code strained the relaxed crystal, in LDA."], "in_general": "The cell is strained slightly along each independent direction, its atoms are relaxed, and the elastic constants are read from the stresses, in the ground state's own method and magnetic order. The moduli are Hill's means for a dense polycrystal at 0 K. They say how a perfect crystal gives at first, and nothing of when it yields or breaks. Our DFT code, VASP or ABINIT gives the forces and stresses, and our own scripts fit the constants to them. Outside our DFT code they also relax the atoms, and they correct VASP's stress for its cutoff."}, "notes": ["Our DFT code strained the relaxed crystal, in LDA."], "values": {"bulk_modulus_in_GPa": 240, "shear_modulus_in_GPa": 98, "Young's_modulus_in_GPa": 260}, "structure": {"origin_choice": 2, "cell": {"a": 4.83, "c": 10.427}, "sites": [["Zr", "4a", 0, 0.25, 0.125], ["Ge", "4b", 0, 0.25, 0.625], ["O", "16f", 0.1737, 0.0166, 0.2917]], "relaxed_in": "LDA", "starting_structure": "a measured one from the Crystallography Open Database"}, "notes_on_the_results": {"notes": ["Elastic constants in GPa (atoms relaxed under strains of about 1%, x along a and y in the plane of a and b): C₁₁ = 431, C₁₂ = 187, C₁₃ = 148, C₃₃ = 354, C₄₄ = 82.2, C₆₆ = 97.7, C₁₆ = 28.2.", "A polycrystal, by Hill's mean: bulk modulus 240 GPa, shear modulus 98.3 GPa, Young's modulus 260 GPa, Poisson's ratio 0.32."]}, "run_times": {"this_calculation": ["Our DFT code, LDA relaxation in a fixed cell for the elastic constants, 3 runs (12 atoms, 144 k-points): from 12 s (1 step) to 34 s (4 steps) on 4 vCPUs (Intel Xeon), summing to 79 s.", "Our DFT code, LDA relaxation in a fixed cell for the elastic constants, 2 runs (12 atoms, 144 k-points, 5 steps): 11 to 12 s each on 16 vCPUs (Intel Xeon).", "Together these used 11 vCPU-minutes."]}}